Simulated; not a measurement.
{"formula": "K3SrCd2Cl9", "space_group": "P-3m1", "property": "effective masses", "method": {"name": "r²SCAN+rVV10 without spin–orbit coupling or phonons, as the bare bands' conductivity masses, averaged over each edge's carriers at 300 K", "program": "The DFT code and BoltzTraP2 26.3.1", "known_error": "In our tests against HSE06 with spin–orbit coupling, r²SCAN's mean masses were 8% off for the electrons of 12 semiconductors and 13% off for the holes of nine, which were mostly too light."}, "notes": ["A carrier's mass is the harmonic mean over directions.", "The distance to the next band is the least at one k-point, among the states within 0.1 eV of the edge.", "The remaining notes are on the crystal's structure and ground state.", "The gap of a halide in r²SCAN+rVV10 is typically 25 to 35% too narrow, by our tests."], "values": {"electron_mass_mₑ": 0.4, "electron_masses_by_direction_mₑ": {"in the ab plane": 0.35, "along c": 0.55}, "electron_density_of_states_mass_mₑ": 0.4, "effective_density_of_conduction_states_at_300_K_per_cm3": 6.3e+18, "conduction_bottom_at": "Γ", "distance_to_the_next_conduction_band_eV": 1.53, "hole_mass_mₑ": 1.3, "hole_masses_by_direction_mₑ": {"in the ab plane": 1.1, "along c": 2.2}, "hole_density_of_states_mass_mₑ": 6.4, "effective_density_of_valence_states_at_300_K_per_cm3": 4.1e+20, "valence_top_at": "L", "distance_to_the_next_valence_band_eV": 0.0}, "structure": {"cell": {"a": 7.371, "c": 9.591}, "sites": [["K", "1a", 0, 0, 0], ["K", "2d", "1/3", "2/3", 0.2619], ["Sr", "1b", 0, 0, 0.5], ["Cd", "2d", "1/3", "2/3", 0.8372], ["Cl", "3e", 0.5, 0, 0], ["Cl", "6i", 0.1659, 0.8341, 0.6922]], "relaxed_in": "r²SCAN+rVV10", "starting_structure": "a calculated one from the Alexandria database"}, "ground_state": {"method": "r²SCAN+rVV10", "program": "dft", "energy_above_hull_meV_per_atom": 89, "magnetic_order": "none"}, "notes_on_the_results": {"notes": ["The valence band comes within 0.02 eV of its top at Γ too."]}, "run_times": {"this_property": ["r²SCAN+rVV10 single point with band energies, 6 runs (15 atoms, 18 k-points): from 12 s (bands at 24 k-points) to 52 s (bands at 320 k-points) on 16 vCPUs (Intel Xeon), summing to 2.9 min.", "BoltzTraP2, band interpolation and Boltzmann transport (15 atoms, 9 bands, 442 irreducible k-points): 12 s on 4 vCPUs (AMD EPYC).", "Together these used 47 vCPU-minutes."]}}